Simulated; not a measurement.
{"formula": "IrTe2", "space_group": "C2", "property": "orbital make-up of the electronic states", "method": {"name": "r²SCAN+rVV10, with Löwdin's projections of the states", "program": "our DFT code", "known_error": "In our tests on 61 crystals, our DFT code and VASP agreed within 0.05 eV on a centre and 1 point on a share nine times in ten, but another choice of orbitals often changes a share by 10 to 60% of itself, and typically moves a centre by 0.1 eV, or by 0.3 for an early metal's d and 0.7 for a metal's p."}, "notes": ["Our DFT code projects the states on free atoms' orbitals, made orthogonal by Löwdin's method, and our own script averages over energy, so counts and shares are approximate.", "A shell's centre is the mean energy of the middle 80% of its filled states, over all its element's atoms, and its marks are the means around their 10% and 90% points. Its count includes its share of the bonds, so a formally empty shell has one too.", "Energies are from the Fermi level, and states are counted down to −12 eV, or −17 for Te 5s and Te 5p. A shell may have gaps between its marks, so its centre is a mean and needn't be a level. Weight in a distant band can pull a mark far out, and the centre too.", "Densities of states are of both spins, and are converged to about 5%, except beside narrow peaks and in dips. Those at the Fermi level are averaged over about 0.1 eV, so beside a steep edge they take in its tail.", "The rest of the states lies in shells that aren't named, such as most elements' outer s, or in no orbital, as between the atoms. Most metals' empty p shells aren't projected on, so their neighbours' counts and shares take in part of that weight.", "These states are calculated without spin–orbit coupling, which would split Ir 5d and Te 5p.", "The remaining notes are on the crystal's structure and ground state.", "A real form can lie above another if it is made at high pressure or temperature. DFT can also misrank two forms, as r²SCAN puts rutile above anatase, and hcp Co above bcc."], "values": {"filled_shells": {"Ir 5d": {"electrons_per_atom": 8.1, "centre_eV": -2.96, "lower_mark_eV": -5.3, "upper_mark_eV": -1.1}, "Te 5s": {"electrons_per_atom": 1.9, "centre_eV": -11.72, "lower_mark_eV": -13.1, "upper_mark_eV": -7.0}, "Te 5p": {"electrons_per_atom": 4.0, "centre_eV": -3.61, "lower_mark_eV": -6.1, "upper_mark_eV": -0.8}}, "states_at_the_fermi_level_per_eV_per_atom": 0.25, "mean_states_per_eV_per_atom_in_ranges_from_the_fermi_level": {"−1.5 to 0 eV": 0.72, "−0.3 to 0 eV": 0.38, "0 to 0.3 eV": 0.22, "0 to 1.5 eV": 0.3}, "shares_at_the_fermi_level_percent": {"Te 5p": 68, "Ir 5d": 25, "Te 5s": 2, "the rest": 5}, "states_at_the_fermi_level_per_eV_per_atom_of_its_element": {"Ir 5d": 0.19, "Te 5s": 0.009, "Te 5p": 0.26}}, "structure": {"cell": {"a": 12.864, "b": 3.981, "c": 22.843, "beta": 92.22}, "sites": [["Ir", "2a", 0, 0, 0], ["Ir", "2b", 0, 0.3433, 0.5], ["Ir", "4c", 0.1333, 0.8409, 0.3725], ["Ir", "4c", 0.1359, 0.5109, 0.8687], ["Ir", "4c", 0.2296, 0.8332, 0.7581], ["Te", "4c", 0.0017, 0.3422, 0.6156], ["Te", "4c", 0.0023, 0.0042, 0.1159], ["Te", "4c", 0.0961, 0.3423, 0.7578], ["Te", "4c", 0.1326, 0.84, 0.2574], ["Te", "4c", 0.1335, 0.499, 0.9863], ["Te", "4c", 0.1363, 0.8431, 0.4891], ["Te", "4c", 0.2309, 0.5021, 0.1313], ["Te", "4c", 0.2322, 0.8415, 0.6398]], "relaxed_in": "r²SCAN+rVV10", "starting_structure": "a measured one from the Crystallography Open Database"}, "ground_state": {"method": "r²SCAN+rVV10", "program": "our DFT code", "energy_above_hull_meV_per_atom": 32, "magnetic_order": "none"}, "notes_on_the_results": {"notes": ["Within 1.5 eV of the Fermi level the density of states, per eV and atom and averaged over about 0.1 eV, is highest (0.94) at the lower end of that range. Within 1.5 eV of the Fermi level it is lowest (0.21) at +0.25 eV.", "The remaining notes are on the crystal's structure and ground state.", "The crystal lies 32 meV per atom above another structure of this formula, one from the Materials Project in space group C2/m."]}, "run_times": {"this_property": ["Our DFT code, r²SCAN+rVV10 single point with density of states (24 atoms, 243 k-points, 867-point k-mesh for the density of states): 21 min on 16 vCPUs (Intel Xeon)."]}}